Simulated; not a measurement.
{"material": "amorphous SiO₂/largely crystalline HfO₂ with an oxide layer of 50% Ce and 50% Sc", "family": "dipole layers between amorphous silica and largely crystalline hafnia", "design": {"dopant": "Sc", "codopant": "Ce", "share": 50}, "added_cations_1e14_per_cm2": {"Ce": 3.63, "Sc": 3.63}, "method": "Learned potentials made this structure. NEP89 quenched the two films, and PET-MAD relaxed them, and then, with every mass set to 25 u, melted the middle of the stack at 5000 K, held it at 3200 K for 4.5 ps, cooled it to 1400 K in 9 ps and then to 100 K, and relaxed it. r²SCAN at 500 eV (PAW, Γ point, dipole correction) then relaxed it for up to 12 steps, towards 0.12 eV/Å. Atoms tagged 0 stayed where the potentials put them, and those tagged 2 moved as one body. The undoped stacks' and crystalline oxides' values were calculated beforehand in the DFT code, with the same PAW files. A threshold shift is the vacuum step of a blank, which is the same stack with a layer of HfO₂, less this stack's.", "check_against_measurements": "This method missed its check: for six elements, differences between mean shifts were 0.32 V off, where 0.25 was allowed and predicting no change gives 0.44. That supports a large change's direction, and not its size. The other quantities are unchecked. No measured shift was compared for Ce. Measured with Sc alone, in other stacks: −0.05 V for a whole film of its oxide, with fixed charge taken out (Adachi et al., ECS Transactions 11(4), 157, 2007).", "limits": "There is no silicon channel, gate metal or fixed charge, and the layer was put at the interface by hand. The potentials have no explicit long-range electrostatics. PET-MAD's energies favour large dipoles more than r²SCAN's do, so it probably exaggerates differences between layers. The slab's free faces can set its gap. The melt's height is fixed by an assumed volume for each oxide, which the added thickness mostly repeats.", "note": "This is one small glass. Its step scatters from glass to glass by 0.6 to 1.2 V, depending on the layer, so only the mean of many is a prediction. A state's shares are as the DFT code divides it among the atoms, and another division would give other shares.", "zero_of_the_shifts": "The blank only adds HfO₂ to HfO₂, which should shift nothing, yet its vacuum step lies 0.26 ± 0.05 V from that of the stack with no layer, for an unknown cause. So the zero of these shifts is unsure by about that much, and those from the blank were mostly more negative than the measured ones.", "threshold_shift_of_all_cells_V": {"mean": -0.417, "standard_error": 0.062, "cells": 126, "mean_from_the_stack_with_no_layer": -0.152}, "r2SCAN": {"vacuum_step_hafnia_less_silica_eV": -1.164, "slab_gap_eV": 1.887, "highest_filled_state_shares": {"O": 0.95, "Si": 0.01, "Hf": 0.02, "Sc": 0.01, "Ce": 0.01}, "lowest_empty_state_shares": {"O": 0.03, "Si": 0.0, "Hf": 0.0, "Sc": 0.0, "Ce": 0.97}, "threshold_shift_V": -0.481, "largest_force_left_eV_per_angstrom": 0.11, "dopants": {"Ce": {"effective_coordination_number": 4.99, "oxygen_bond_angstrom": 2.216, "share_of_its_oxygens_on_Si": 0.29, "share_of_its_oxygens_on_Hf": 0.67}, "Sc": {"effective_coordination_number": 5.21, "oxygen_bond_angstrom": 2.065, "share_of_its_oxygens_on_Si": 0.48, "share_of_its_oxygens_on_Hf": 0.67}}, "Si_O_Si_bridges": 41, "oxygens_on_one_Si": 14, "O_O_bonds": 0}, "structure_from_the_learned_potentials": {"cell_angstrom": [10.5, 10.5, 29.0], "elements": "O Si Si O O Si Si O O Si O O Si O O O O O Si O O O O O O O O O Si O O Si O O O Si Si O O O Si O O O Si O O Si O O Si Si Si O Si O O O O Si O O Si Si Si O Si Si O O O O O O Hf O Hf Hf O O O O Hf Hf O Hf O O O O O O Hf Hf O O Hf Hf O O Hf O O Hf Hf O O O O Hf Hf O O Hf O O Hf O O O O O Hf O O Hf O Hf O Hf O O O O Hf O O O Hf O O O O Hf Sc Ce O O O Sc O O O O Ce O O O Sc O O O Ce Ce O Sc", "tags": "0111010000010110100011110101010100000000111101111010001110010101110110011122112221212211122212112211221222211112112111221212121112222212112211211111111111111111111111", "positions_angstrom": [[0.079, 10.281, 7.662], [7.135, 2.63, 11.06], [0.725, 3.813, 12.69], [0.925, 6.832, 13.196], [1.404, 2.57, 7.459], [5.654, 3.461, 8.762], [5.028, 10.358, 7.027], [2.867, 2.865, 5.348], [10.083, 4.404, 7.682], [9.795, 4.608, 6.071], [2.537, 8.238, 8.431], [6.547, 3.79, 10.048], [1.362, 2.436, 5.837], [0.563, 0.898, 14.331], [6.428, 1.196, 10.628], [9.0, 10.304, 5.503], [9.373, 7.392, 11.395], [5.268, 10.115, 8.606], [1.043, 3.939, 8.258], [8.203, 4.44, 5.72], [8.722, 9.524, 9.812], [7.695, 9.518, 14.496], [4.891, 3.735, 12.268], [0.814, 9.164, 10.032], [4.459, 1.349, 6.723], [5.172, 2.461, 14.56], [0.972, 0.906, 5.447], [3.718, 0.408, 10.645], [0.024, 10.211, 6.025], [2.529, 8.959, 12.306], [4.045, 9.175, 6.494], [5.875, 3.512, 13.507], [6.815, 3.069, 7.503], [0.403, 8.743, 5.504], [2.076, 5.134, 7.864], [9.358, 0.05, 8.715], [3.682, 5.298, 8.086], [0.218, 3.483, 5.31], [10.279, 6.094, 5.621], [7.656, 1.917, 5.384], [6.559, 9.419, 13.318], [1.603, 9.241, 15.006], [0.354, 2.341, 11.957], [0.756, 3.54, 9.771], [0.621, 7.326, 6.244], [7.283, 9.008, 11.924], [9.78, 9.71, 12.517], [5.041, 0.77, 9.827], [5.411, 8.481, 13.979], [2.228, 7.192, 6.033], [4.753, 0.922, 14.405], [4.264, 2.882, 6.195], [7.805, 0.562, 6.249], [8.265, 0.832, 7.794], [10.204, 2.485, 10.471], [4.721, 2.203, 9.096], [4.435, 4.97, 9.462], [6.435, 10.212, 6.244], [4.238, 3.925, 7.452], [1.954, 0.322, 14.92], [4.31, 6.599, 7.332], [1.138, 6.634, 10.338], [3.308, 7.849, 7.042], [0.198, 6.497, 11.769], [1.12, 7.839, 9.18], [10.27, 1.08, 9.689], [7.058, 3.302, 5.932], [8.846, 8.942, 11.397], [7.162, 2.889, 12.658], [5.545, 3.432, 5.315], [0.199, 7.421, 7.828], [8.661, 2.774, 10.57], [9.834, 7.355, 20.141], [4.19, 5.431, 17.931], [4.247, 3.831, 22.164], [0.365, 3.834, 23.638], [8.474, 7.545, 17.469], [9.736, 9.584, 14.715], [5.663, 5.586, 21.681], [3.133, 5.581, 21.876], [2.807, 0.33, 23.687], [2.17, 1.024, 16.365], [6.911, 2.08, 23.264], [3.122, 3.624, 18.246], [8.384, 5.581, 21.876], [6.912, 9.079, 23.264], [9.632, 5.813, 17.94], [1.712, 4.093, 19.631], [4.655, 9.045, 17.798], [8.056, 7.329, 23.688], [5.616, 3.834, 23.636], [5.66, 2.084, 21.679], [5.973, 2.086, 19.492], [1.662, 9.078, 23.266], [9.33, 3.894, 16.237], [9.673, 3.865, 19.947], [1.662, 5.58, 23.267], [4.248, 7.331, 22.165], [9.982, 2.144, 18.007], [0.528, 3.739, 14.29], [1.662, 2.08, 23.264], [0.366, 0.334, 23.638], [4.346, 7.284, 16.044], [9.499, 3.831, 22.164], [9.498, 7.332, 22.164], [0.365, 7.335, 23.64], [0.411, 2.084, 21.681], [1.719, 7.042, 19.224], [10.151, 0.354, 19.918], [3.291, 7.424, 17.902], [5.778, 5.456, 19.43], [3.134, 9.08, 21.876], [4.611, 2.219, 17.894], [0.346, 5.645, 19.598], [8.057, 0.329, 23.687], [4.772, 0.168, 15.862], [8.716, 0.409, 18.114], [2.316, 1.695, 18.88], [2.806, 7.328, 23.689], [3.133, 2.082, 21.875], [6.774, 4.918, 17.61], [8.383, 9.081, 21.876], [3.573, 0.392, 17.809], [2.808, 3.83, 23.69], [1.889, 6.686, 16.46], [9.497, 0.332, 22.163], [4.597, 0.376, 19.842], [8.403, 3.802, 18.087], [7.408, 2.057, 17.918], [4.247, 0.331, 22.163], [5.615, 0.335, 23.637], [0.413, 5.585, 21.682], [8.384, 2.082, 21.874], [5.615, 7.334, 23.64], [0.63, 8.906, 19.543], [0.412, 9.084, 21.68], [5.764, 0.351, 13.267], [7.341, 9.389, 17.519], [6.912, 5.58, 23.266], [5.662, 9.084, 21.681], [4.518, 7.247, 19.873], [7.026, 3.832, 19.814], [8.058, 3.83, 23.689], [0.61, 2.263, 19.633], [0.19, 2.351, 15.956], [6.111, 9.045, 19.493], [9.413, 0.444, 16.169], [2.202, 4.146, 12.248], [4.467, 3.795, 19.999], [3.73, 4.989, 11.52], [7.285, 0.386, 19.747], [7.126, 7.098, 19.121], [3.182, 0.71, 13.896], [2.248, 9.362, 18.406], [0.334, 5.563, 15.77], [9.759, 9.035, 18.154], [10.235, 4.929, 11.97], [7.022, 7.16, 16.176], [5.854, 8.809, 15.981], [1.609, 3.829, 16.869], [9.64, 7.782, 15.728], [6.185, 4.783, 14.422], [3.01, 7.652, 14.02], [1.735, 10.487, 11.483], [3.895, 6.487, 12.736], [5.737, 5.683, 16.06]]}, "structure_after_r2SCAN": {"cell_angstrom": [10.5, 10.5, 29.0], "elements": "O Si Si O O Si Si O O Si O O Si O O O O O Si O O O O O O O O O Si O O Si O O O Si Si O O O Si O O O Si O O Si O O Si Si Si O Si O O O O Si O O Si Si Si O Si Si O O O O O O Hf O Hf Hf O O O O Hf Hf O Hf O O O O O O Hf Hf O O Hf Hf O O Hf O O Hf Hf O O O O Hf Hf O O Hf O O Hf O O O O O Hf O O Hf O Hf O Hf O O O O Hf O O O Hf O O O O Hf Sc Ce O O O Sc O O O O Ce O O O Sc O O O Ce Ce O Sc", "tags": "0111010000010110100011110101010100000000111101111010001110010101110110011122112221212211122212112211221222211112112111221212121112222212112211211111111111111111111111", "positions_angstrom": [[0.079, 10.281, 7.662], [7.222, 2.603, 10.954], [0.909, 3.742, 12.49], [1.051, 6.755, 13.096], [1.404, 2.57, 7.459], [5.66, 3.484, 8.758], [5.028, 10.358, 7.027], [2.867, 2.865, 5.348], [10.083, 4.404, 7.682], [9.795, 4.608, 6.071], [2.537, 8.238, 8.431], [6.547, 3.806, 10.056], [1.362, 2.436, 5.837], [0.758, 0.813, 14.009], [6.538, 1.171, 10.504], [9.0, 10.304, 5.503], [9.462, 7.294, 11.318], [5.268, 10.115, 8.606], [1.043, 3.939, 8.258], [8.203, 4.44, 5.72], [8.76, 9.414, 9.689], [7.81, 9.453, 14.291], [5.011, 3.337, 12.237], [0.798, 9.102, 10.032], [4.459, 1.349, 6.723], [5.468, 2.314, 14.538], [0.972, 0.906, 5.447], [3.798, 0.415, 10.659], [0.024, 10.211, 6.025], [2.679, 8.841, 12.113], [4.045, 9.175, 6.494], [6.098, 3.329, 13.416], [6.815, 3.069, 7.503], [0.403, 8.743, 5.504], [2.076, 5.134, 7.864], [9.358, 0.05, 8.715], [3.682, 5.298, 8.086], [0.218, 3.483, 5.31], [10.279, 6.094, 5.621], [7.656, 1.917, 5.384], [6.684, 9.347, 13.104], [1.786, 9.213, 14.809], [0.354, 2.293, 11.886], [0.775, 3.485, 9.741], [0.621, 7.326, 6.244], [7.386, 8.899, 11.732], [9.865, 9.648, 12.349], [5.092, 0.779, 9.805], [5.546, 8.392, 13.728], [2.228, 7.192, 6.033], [4.909, 0.848, 14.196], [4.264, 2.882, 6.195], [7.805, 0.562, 6.249], [8.265, 0.832, 7.794], [10.217, 2.447, 10.409], [4.737, 2.218, 9.103], [4.504, 4.972, 9.431], [6.435, 10.212, 6.244], [4.238, 3.925, 7.452], [2.126, 0.288, 14.688], [4.31, 6.599, 7.332], [1.204, 6.573, 10.261], [3.308, 7.849, 7.042], [0.305, 6.425, 11.682], [1.13, 7.809, 9.158], [10.273, 1.004, 9.718], [7.058, 3.302, 5.932], [8.95, 8.841, 11.247], [7.393, 2.774, 12.554], [5.545, 3.432, 5.315], [0.199, 7.421, 7.828], [8.698, 2.815, 10.357], [10.031, 7.304, 19.783], [4.408, 5.378, 17.609], [4.465, 3.789, 21.817], [0.583, 3.792, 23.291], [8.681, 7.484, 17.177], [9.876, 9.54, 14.476], [5.881, 5.544, 21.334], [3.351, 5.539, 21.529], [3.025, 0.288, 23.34], [2.313, 1.028, 16.107], [7.129, 2.038, 22.917], [3.332, 3.589, 17.953], [8.602, 5.54, 21.529], [7.13, 9.038, 22.918], [9.835, 5.752, 17.591], [1.933, 4.05, 19.351], [4.879, 9.003, 17.551], [8.274, 7.288, 23.341], [5.834, 3.792, 23.289], [5.878, 2.042, 21.332], [6.184, 2.055, 19.152], [1.88, 9.037, 22.919], [9.512, 3.826, 15.884], [9.884, 3.829, 19.597], [1.88, 5.538, 22.92], [4.466, 7.29, 21.818], [10.186, 2.103, 17.683], [0.915, 3.678, 14.093], [1.88, 2.038, 22.917], [0.584, 0.292, 23.291], [4.57, 7.266, 15.806], [9.717, 3.789, 21.817], [9.716, 7.291, 21.818], [0.583, 7.294, 23.293], [0.629, 2.043, 21.334], [1.908, 6.996, 18.876], [10.349, 0.313, 19.584], [3.522, 7.389, 17.638], [6.007, 5.404, 19.1], [3.352, 9.038, 21.529], [4.812, 2.175, 17.566], [0.557, 5.589, 19.255], [8.275, 0.288, 23.34], [4.856, 0.025, 15.604], [8.919, 0.376, 17.814], [2.534, 1.662, 18.594], [3.024, 7.286, 23.342], [3.351, 2.041, 21.528], [6.975, 4.858, 17.282], [8.602, 9.04, 21.529], [3.766, 0.347, 17.536], [3.026, 3.788, 23.343], [2.129, 6.672, 16.112], [9.715, 0.29, 21.816], [4.807, 0.345, 19.52], [8.614, 3.755, 17.738], [7.608, 2.016, 17.579], [4.465, 0.29, 21.816], [5.833, 0.294, 23.29], [0.631, 5.544, 21.335], [8.602, 2.04, 21.527], [5.833, 7.292, 23.293], [0.821, 8.858, 19.206], [0.63, 9.042, 21.333], [5.896, 0.278, 13.043], [7.557, 9.334, 17.221], [7.13, 5.538, 22.919], [5.88, 9.042, 21.334], [4.718, 7.188, 19.543], [7.25, 3.79, 19.487], [8.276, 3.788, 23.342], [0.821, 2.235, 19.301], [0.368, 2.313, 15.66], [6.337, 9.004, 19.185], [9.582, 0.442, 15.858], [2.326, 4.0, 11.838], [4.69, 3.746, 19.664], [4.021, 4.776, 11.526], [7.501, 0.364, 19.427], [7.336, 7.036, 18.818], [3.346, 0.705, 13.66], [2.458, 9.317, 18.106], [0.548, 5.544, 15.446], [9.973, 9.005, 17.811], [10.349, 4.866, 11.91], [7.216, 7.094, 15.9], [6.075, 8.751, 15.74], [1.777, 3.856, 16.638], [9.82, 7.734, 15.442], [6.418, 4.681, 14.179], [3.207, 7.616, 13.872], [1.816, 10.431, 11.426], [4.037, 6.072, 12.955], [5.898, 5.634, 15.769]]}, "run_times": ["melt and quench of 2 cells with the learned potential PET-MAD, 64 runs (166 atoms): 2,159 to 4,455 s each on 4 vCPUs (AMD EPYC, Intel Xeon).", "r²SCAN relaxation, 127 runs (166 atoms): 387 to 5,953 s each on 16 vCPUs (AMD EPYC, Intel Xeon).", "HSE06 single point, 4 runs (166 atoms): 468 to 1,099 s each on 16 vCPUs (AMD EPYC, Intel Xeon)."]}